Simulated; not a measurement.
{"formula": "RuC4O4", "space_group": "Ibam", "property": "doping limits", "method": {"name": "r²SCAN+rVV10 supercells of the charged native defects, at one k-point, corrected for their size, and set against HSE06's band edges", "program": "VASP 6.6.1, with our DFT code for the band edges and the permittivity, and pydefect 0.10.1 for the correction", "known_error": "Where two crystals' limits differed by 0.75 eV or more, the one with the lower value had reached the higher measured carrier density in 26 of 26 p-type pairs, mostly against three oxides, and 36 of 47 n-type ones, and in wide gaps the limits can be too hopeful by 0.7 eV or more."}, "notes": ["The limits are from vacancies of Ru, C and O; the vacancy of a whole CO group; interstitial Ru, C and O; the antisites Ru on C, Ru on O, C on Ru, C on O, O on Ru and O on C. Net charges are in brackets, with any spin. The elements' usual charges are no guide here, so each is taken with its electrons paired at growing charges of both signs, up to one that is too great for it, and beyond 4 only as far as its ions' full charges lead. Unpaired electrons are tried where one of those states has a level for them. A listed state needn't be the defect's stable one anywhere in the gap, and at a high charge may include carriers that the host traps beside it. A defect that rebuilds its bonds in a way that wasn't calculated may cost less, which would make a limit too hopeful. No group was calculated as an interstitial. The supercell has 90 atoms, and its images lie 11.6 Å apart. There, at one mean-value k-point, away from Γ, VASP relaxed 161 defect structures with PBEsol, and then, with r²SCAN+rVV10, each defect's best at each charge that it held. A relaxation stops, often at its first step in the second functional, once it is predicted to gain under 4 meV more in the first or 8 meV in the second, and that gain is counted. One that runs out of steps may have up to 50 meV left. The size correction (after Kumagai and Oba) uses a static permittivity of 3.4 to 11.5 by axis.", "A limit is the Fermi level at which the first of these native defects costs nothing, and says nothing of whether a dopant dissolves or is shallow.", "The remaining notes are on the crystal's structure and ground state.", "The gap in r²SCAN+rVV10 is typically 20 to 30% too narrow, by our tests."], "structure": {"cell": {"a": 6.768, "b": 13.975, "c": 5.726}, "sites": [["Ru", "4c", 0, 0, 0], ["C", "8j", 0.1211, 0.1257, 0], ["C", "8j", 0.2578, 0.9403, 0], ["O", "8j", 0.0904, 0.4045, 0], ["O", "8j", 0.1923, 0.1998, 0]], "relaxed_in": "r²SCAN+rVV10", "starting_structure": "a calculated one from the Materials Project"}, "values": {"host_band_gap_eV": 3.11, "p_type_limit_above_valence_band_eV": null, "n_type_limit_below_conduction_band_eV": null, "growth_for_these_limits": "the only one that competing phases leave", "are_only_lower_bounds": true}, "ground_state": {"method": "r²SCAN+rVV10", "program": "our DFT code", "energy_above_hull_meV_per_atom": 230, "magnetic_order": "none"}, "notes_on_the_results": {"notes": ["Aligned by the mean electrostatic potential, HSE06's valence-band top lies 0.13 eV below r²SCAN+rVV10's, and its conduction-band bottom 0.53 eV above r²SCAN+rVV10's, whose gap is 2.45 eV with the supercell's settings. In compounds of Ru, HSE06's gap may err either way, and the limits with it, which we haven't checked. The chemical potentials are bounded by the crystal's competing phases, calculated in our DFT code with r²SCAN+rVV10 at 0 K, and by O₂ at 1000 K and 1 bar, with free energies from CODATA and the NIST-JANAF tables. Any lower form of its own formula is ignored. These energies put the crystal 230 meV per atom above its competing phases of other formulas, so it is taken as level with them, which narrows the chemical potentials' range or fixes them. No growth is in equilibrium with so unstable a crystal. Its own atoms' chemical potentials are on average 0.23 eV higher than those that are used, and one element's may be many times that, which could shift a limit either way.", "p-type limit: not settled, since the atoms didn't settle around the Ru vacancy (2+), Ru on C (2+), C on Ru (2+) and O on Ru (2+), which might pin first. The structures that did settle put it at −2.09 eV or more, counted from the valence-band top into the gap. Only with the Fermi level at that value would Ru on O (4+) cost nothing. This is with chemical potentials, counted from the elements at 0 K, of 0.00 eV for Ru, 0.00 eV for C and −2.08 eV for O, in equilibrium with elemental C, elemental Ru and solid CO₂ from the Materials Project.", "In that growth, with the Fermi level at the valence-band top, the formation energies, in the order in which the donors would pin it, are 8.36 eV for Ru on O (4+), 6.72 eV for Ru on O (3+, spin 1/2), 4.89 eV for interstitial Ru (2+), 7.04 eV for interstitial C (2+), 3.84 eV for O on C (+, spin 1/2), 4.72 eV for interstitial Ru (+, spin 1/2) and 6.35 eV for interstitial C (+, spin 1/2). Where a defect costs more at a greater charge, by these energies it never takes that charge with the Fermi level in the gap. For a lower form of interstitial C (2+), Ru on O (2+) and C on O (2+) there is only a rough estimate from PBEsol, by which each would pin the Fermi level later. Ru on O (4+) has 1 C at 1.68 Å, where O had 1 C at 1.14 Å, and lies 1.7 Å off the site, and 3 C atoms have moved 0.9 to 1.1 Å towards the defect's site.", "n-type limit: not settled, since the atoms didn't settle around one form of the C vacancy (2−), the O vacancy (2−), the CO vacancy (2−), one form of interstitial O (2−) and interstitial O (4−) and the whole cell rearranged around the CO vacancy (4−), which might pin first. The structures that did settle put it at 0.87 eV or more, counted from the conduction-band bottom into the gap. With the Fermi level at that value, the C vacancy (2−) costs nothing. This is in the same growth.", "In that growth, with the Fermi level at the conduction-band bottom, the formation energies, in the order in which the acceptors would pin it, are −1.74 eV for the C vacancy (2−), −1.17 eV for interstitial O (2−), −0.57 eV for the C vacancy (−, spin 1/2), −0.96 eV for Ru on C (3−, spin 1/2), −0.34 eV for Ru on C (2−), 0.06 eV for O on C (2−), 0.23 eV for interstitial C (2−), 1.05 eV for O on Ru (2−), 0.63 eV for interstitial O (−, spin 1/2), 0.96 eV for Ru on C (−, spin 1/2), 1.94 eV for interstitial Ru (2−), 2.18 eV for the Ru vacancy (2−), 2.56 eV for C on O (2−), 2.61 eV for Ru on O (2−), 1.66 eV for O on C (−, spin 1/2), 1.79 eV for interstitial C (−, spin 1/2), 2.07 eV for interstitial Ru (−, spin 1/2), 2.47 eV for O on Ru (−, spin 1/2), 3.12 eV for Ru on O (−, spin 1/2), 3.41 eV for the Ru vacancy (−, spin 1/2) and 3.44 eV for C on O (−, spin 1/2). For a lower form of the Ru vacancy (2−), the Ru vacancy (4−), the O vacancy (4−), a lower form of interstitial Ru (2−), interstitial Ru (4−), a lower form of interstitial C (2−), interstitial C (4−), Ru on C (4−), Ru on O (4−), C on Ru (2−), C on Ru (4−), a lower form of C on O (2−), C on O (4−) and O on C (4−) there is only a rough estimate from PBEsol, by which each would pin the Fermi level later. Around the C vacancy (2−), one O atom nearby moves 1.8 Å, into the empty site, and then has 1 C at 1.30 Å.", "The Ru vacancy (4+), the Ru vacancy (3+), the C vacancy (2+), the O vacancy (2+), the O vacancy (+), the CO vacancy (2+), the CO vacancy (+), interstitial Ru (4+), interstitial Ru (3+), interstitial C (4+), interstitial C (3+), interstitial O (2+), Ru on C (4+), Ru on C (3+), C on Ru (4+), C on Ru (3+), C on O (4+), O on Ru (4+), O on Ru (3+) and O on C (2+) are left out, since each doesn't hold that charge here, and takes electrons from the valence band or from distant atoms. The C vacancy (4−), the C vacancy (3−), O on Ru (4−), O on Ru (3−) and O on C (6−) are left out, since each doesn't hold that charge here, and gives electrons to the conduction band or to distant atoms. The C vacancy (+), interstitial O (+), C on O (3+) and O on C (5−) are left out, since each gave no energy, so a limit may in truth lie deeper in the gap. Whether a defect holds a charge was tested only in PBEsol or r²SCAN, so a state that is left out might be held with the Fermi level between r²SCAN's band edge and HSE06's. One of the runs for each of interstitial C (2+), interstitial C (4+), C on O (2+), C on O (4+) and O on C (2+) gave no usable energy, so a cheaper form may have been missed. A hole or an electron in a wide orbital that is made of a band's own states is taken to move with that band's edge from r²SCAN to HSE06. The formation energies above include that change, which is 0.52 eV for Ru on O (4+) and 0.39 eV for Ru on O (3+, spin 1/2)."]}, "run_times": {"this_property": ["Our DFT code, r²SCAN single point, 2 runs (18 atoms): 6 s (32 k-points) and 21 s (147 k-points) on 4 vCPUs.", "Our DFT code, r²SCAN single point with band energies (18 atoms, 32 k-points, bands at 62 k-points): 7 s on 16 vCPUs (AMD EPYC).", "Our DFT code, r²SCAN single point with band energies (18 atoms, 32 k-points, bands at 15 k-points): 20 s on 4 vCPUs (Intel Xeon).", "Our DFT code, HSE06 single point with band energies (18 atoms, 32 k-points, bands at 1 k-point): 43 s on 16 vCPUs (AMD EPYC).", "Our DFT code, r²SCAN single point with band energies (18 atoms, 75 k-points, bands at 4 k-points): 10 s on 4 vCPUs (Intel Xeon 6975P-C).", "Our DFT code, r²SCAN DFPT Γ-point phonons, permittivity and Born charges with their ground state (18 atoms, 72 k-points, further k-points of its own for the field's response): 41 s on 16 vCPUs (AMD EPYC).", "pydefect, finite-size charge corrections, 189 runs: 2 to 4 s each on 4 vCPUs, summing to 8.0 min.", "Its runs, timed or not, include those on the perfect crystal, and any on an element, but not those behind its hull of competing phases."]}}